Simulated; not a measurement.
{"formula": "Mo3Rh2Pt2", "space_group": "P-1", "property": "plasma frequency and Fermi velocity", "method": {"name": "r²SCAN", "program": "The DFT code and BoltzTraP2 26.3.1", "known_error": "In our tests on 28 metals, its plasma frequencies missed the measured ones by 13% in the median and were mostly too high, most of all in the magnets Fe and FeSn, at 1.7 and 2.6 times the measured."}, "notes": ["BoltzTraP2 interpolated the bands from 9242 irreducible k-points. The sums over the Fermi surface are at 300 K, without spin–orbit coupling. The plasma frequency is Drude's, unscreened. All electrons are taken to have one mean free path λ, which isn't calculated. Correlations that make electrons heavier are left out."], "structure": {"cell": {"a": 4.733, "b": 4.772, "c": 4.826, "alpha": 99.72, "beta": 99.98, "gamma": 98.79}, "sites": [["Mo", "1a", 0, 0, 0], ["Mo", "2i", 0.4142, 0.7136, 0.8404], ["Rh", "2i", 0.2846, 0.1405, 0.5746], ["Pt", "2i", 0.1531, 0.5723, 0.279]], "relaxed_in": "r²SCAN", "starting_structure": "a calculated one from the Alexandria database"}, "values": {"plasma_frequency_eV": 4.51, "rms_fermi_velocity_1e5_m_per_s": 3.89, "resistivity_times_mean_free_path_1e-16_ohm_m2": 10.5, "lowest_plasma_frequency_eV": 3.78, "highest_plasma_frequency_eV": 4.91, "resistivity_times_mean_free_path_along_best_axis_1e-16_ohm_m2": 8.7, "resistivity_times_mean_free_path_along_worst_axis_1e-16_ohm_m2": 14.6}, "ground_state": {"method": "r²SCAN", "program": "dft", "energy_above_hull_meV_per_atom": 90, "magnetic_order": "none"}, "notes_on_the_results": {"notes": ["The plasma frequency is 4.91 eV at 23° from b, 4.75 at 16° from the normal to the bc plane and 3.78 at 7° from c, with a root mean square of 4.51. On their own k-mesh, these sums have 0.76 states per eV and atom at the Fermi level.", "The resistivity times λ is 8.70 × 10⁻¹⁶ Ω m² at 22° from [1−10], 9.63 at 18° from the normal to the bc plane and 14.6 at 5° from c, with a harmonic mean of 10.5."]}, "run_times": {"this_property": ["r²SCAN single point with band energies, 15 runs (7 atoms, 480 k-points): from 15 s (bands at 406 k-points) to 30 s (bands at 1,320 k-points) on 16 vCPUs (AMD EPYC), summing to 5.0 min.", "BoltzTraP2, band interpolation and Boltzmann transport, 2 runs (7 atoms, 7 bands): 5 s (406 irreducible k-points) and 8 s (1,124 irreducible k-points) on 4 vCPUs (AMD EPYC).", "BoltzTraP2, band interpolation and Boltzmann transport, 2 runs (7 atoms, 7 bands): 19 s (3,222 irreducible k-points) and 3.7 min (9,242 irreducible k-points) on 32 vCPUs (AMD EPYC).", "Together these used 3.5 vCPU-hours."]}}